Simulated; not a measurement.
{"fragment": "SiHCl2", "formula": "SiHCl2", "face": "PtSi(011)", "about": "Part of a network of reactions for the thermal atomic layer deposition of PtSi on itself. The slab was cut from the crystal at rev-vdW-DF2's lattice (a = 5.657, b = 3.626, c = 5.967 Å), and is 8.2 Å thick, with its lowest 50% of atoms held and Si outermost. In rev-vdW-DF2 it had the lowest surface energy of 37 endings of 9 low-index faces that aren't polar, each in its smallest cell, at chemical potentials midway between those of the film's equilibria with its two neighbouring solids. In rev-vdW-DF2's tests of this slab with Cl, CO and an adatom, a finer k-mesh than the energies' moved an energy of adsorption by up to 0.02 eV (1.4%), and more held layers by 0.11 eV (9.7%), where the percentages are of those energies' mean size.", "method": "Plane-wave PAW DFT. rev-vdW-DF2 made the structures and vibrations, from starts that learned potentials proposed, and r²SCAN+rVV10, optB88-vdW and RPBE are single points on those structures. optB88-vdW is close kin to rev-vdW-DF2, so their agreement shows little, and RPBE has no dispersion, so it binds large fragments too weakly. A star marks what is adsorbed. Each fragment is alone in its cell on a clean face, where a film that grows is crowded and rough. Energies are electronic, with no zero-point energy unless they say so. The slab is Pt48Si48, with its lowest 48 atoms held, in a cell of 1.58 nm² by 25 Å, with a dipole correction. Its k-mesh is 2×2 shifted for structures and 2×2 shifted for energies, which are extrapolated from a Gaussian smearing of 0.2 eV. Each energy had a search for lower electronic states. rev-vdW-DF2's also tested for a magnet, and the other methods have spin only where it found one. Free molecules and solids were relaxed in rev-vdW-DF2 too, in cells and meshes of their own, and each method has one cutoff for them and the slab. Atoms count as bonded within 1.22 times the sum of their covalent radii plus 0.1 Å, and hollows of different stacking aren't told apart. Wavenumbers are with the slab held still, so by the reduced mass the stretch of a bond to one of its atoms is too low, by up to about half where that atom is much the lighter.", "search": "The learned potential PET-MAD relaxed 112 starts, which were made by docking it at random sites. It then tried 64 changes to the lowest. Another learned potential relaxed 144 more starts. DFT relaxed 5 of the proposed structures.", "known_errors": ["Against 9 binding energies of H, O and small molecules on Ru, Rh and Ir, derived from measurements, the mean absolute error was 0.33 eV (29% of the mean size) in rev-vdW-DF2, 0.49 (43%) in r²SCAN+rVV10, 0.33 (29%) in optB88-vdW and 0.29 (25%) in RPBE. In rev-vdW-DF2, all of them were too strong. RPBE's error is mostly that of NH₃ and two alkanes, which it binds too weakly or not at all. In rev-vdW-DF2, 7 differences between them of over 0.2 eV (0.61 on average) were 25% off, and 100% had the right sign. So rev-vdW-DF2 missed our pass mark (0.2 eV and 25%, with differences under 50% off and 85% right in sign). Trends between faces are barely tested. No measured case had a halogen, a precursor or a large ligand, or was on Mo or a compound.", "A random 75 early fragments were searched again, about three times as hard and from another seed. In rev-vdW-DF2 that found a state over 0.1 eV lower (3% of a mean formation energy) in 6 of them, by at most 0.8 eV. The larger ones among them had had about 50 to 65 starts on PET-MAD, where later ones have 112."], "first_starts_that_became_something_else_on_PET-MAD": {"SiHCl* + Cl*": 13, "SiH* + 2 Cl*": 1, "2 Cl* + H* + Si*": 1}, "formation_energy_eV": {"reaction": "2 HCl(g) + SiH4(g) → SiHCl2* + 2.5 H2(g)", "rev-vdW-DF2": -2.63, "r²SCAN+rVV10": -2.85, "optB88-vdW": -2.72, "RPBE": -1.92, "range": "0.93 eV, 37% of their mean size (0.22 eV without RPBE)", "signs": "agree"}, "in_rev-vdW-DF2": {"bonded": "Si to 1 Si", "bonds_to_the_slab_Å": {"Si2–Si(s)": [2.34]}, "own_bonds_Å": {"Cl1–Si2": 2.07, "Si2–H3": 1.49, "Si2–Cl4": 2.07}, "bader_charge_e": -0.07, "bader_charges_e": {"Cl1": -0.74, "Si2": 2.03, "H3": -0.62, "Cl4": -0.75}, "work_function_eV": {"clean": 5.07, "with_it": 5.16}, "largest_move_of_a_slab_atom_Å": 0.08, "wavenumbers_cm-1": "14 30 36 100 104 190 297 490 535 695 738 2158", "structure_Å": "Cl1 0.00 0.00 3.14; Si2 1.66 0.83 2.21; H3 1.92 2.15 2.85; Cl4 3.29 -0.38 2.57; Si(s) 1.21 1.03 -0.08"}, "run_times": ["a search for a fragment's poses with the learned potential PET-MAD (100 atoms): 444 s on 16 vCPUs (AMD EPYC).", "relaxations with a learned potential, and not DFT (100 atoms): 12 s on one shared H100.", "rev-vdW-DF2 relaxation of a slab, 6 runs (96 to 100 atoms): 43 to 381 s each on 16 vCPUs (AMD EPYC, Intel Xeon).", "rev-vdW-DF2 single point on a slab, with a search for lower electronic states, 3 runs (96 to 100 atoms): 25 to 689 s each on 16 vCPUs (AMD EPYC, Intel Xeon).", "r²SCAN+rVV10 single point on a slab, with a search for lower electronic states, 2 runs (96 to 100 atoms): 137 to 1,094 s each on 16 vCPUs (AMD EPYC, Intel Xeon).", "optB88-vdW single point on a slab, with a search for lower electronic states, 2 runs (96 to 100 atoms): 42 to 290 s each on 16 vCPUs (AMD EPYC, Intel Xeon).", "RPBE single point on a slab, with a search for lower electronic states, 2 runs (96 to 100 atoms): 25 to 34 s each on 16 vCPUs (AMD EPYC).", "rev-vdW-DF2 force constants of an adsorbate by finite differences in the DFT code (100 atoms): 499 s on 16 vCPUs (AMD EPYC)."]}